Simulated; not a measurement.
{"formula": "Sr6Ge5N2", "space_group": "Pmmn", "property": "band gap", "method": {"name": "HSE06, without phonons or spin–orbit coupling", "program": "dft", "known_error": "In our tests HSE06 closed several narrow gaps, of up to 0.3 eV, and an optical one of 0.75 eV. A zero can also be false where the real crystal has a lower symmetry."}, "notes": ["The calculation keeps the crystal's symmetry, so it could miss a gap that needs orbitals or charges to order, or atoms to pair."], "values": {"band_gap_eV": 0.0}, "structure": {"origin_choice": 2, "cell": {"a": 4.024, "b": 17.988, "c": 9.112}, "sites": [["Sr", "2a", 0.25, 0.25, 0.241], ["Sr", "2b", 0.25, 0.75, 0.1626], ["Sr", "4e", 0.25, 0.0661, 0.8859], ["Sr", "4e", 0.25, 0.6104, 0.4635], ["Ge", "2a", 0.25, 0.25, 0.5804], ["Ge", "4e", 0.25, 0.0554, 0.2627], ["Ge", "4e", 0.25, 0.6194, 0.8542], ["N", "4e", 0.25, 0.1669, 0.7071]], "relaxed_in": "r²SCAN", "starting_structure": "a calculated one from the Materials Project"}, "ground_state": {"method": "r²SCAN", "program": "dft", "energy_above_hull_meV_per_atom": 0, "band_gap_eV": 0.0, "magnetic_order": "none"}, "run_times": {"this_property": ["HSE06 single point with band energies (26 atoms, 24 k-points, bands at 8 k-points): 4.2 min on 32 vCPUs (AMD EPYC)."]}}